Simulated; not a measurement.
{"formula": "Y2CdS4", "space_group": "Fd-3m", "property": "surface energy and band edges", "of": {"face": "(1 1 1)", "termination": "half a plane of Y, with Cd at 0.81 Å beneath it as cut"}, "method": {"name": "r²SCAN+rVV10 on a slab, with HSE06 for the band edges that are marked so", "program": "dft", "known_error": "In our tests on ten faces, ionisation energies were on average 0.4 eV off in HSE06 and 0.8 in r²SCAN, and up to 1.1 and 1.7 too low (MgO), and seven faces' affinities 0.3 and 0.4 eV off on average, and up to 0.9 and 1.2; the surface energy is untested."}, "notes": ["The band edges are the crystal's own, and leave out the face's states in the gap.", "The cut leaves half of one plane on each side, and a face that ends in a whole plane can have very different values.", "The cut breaks 5.5 Y–S (2.73 Å) and 3.7 Cd–S (2.55 Å) bonds per nm², for the two new faces together.", "The slab is bare and stoichiometric. A learned potential (PET-OMat) chose its cut and starting positions, from which r²SCAN+rVV10 relaxed it, with its middle held. A reconstruction may have been missed.", "The remaining notes are on the crystal's structure and ground state.", "The gap in r²SCAN+rVV10 is typically 20 to 30% too narrow, by our tests."], "caution": "Some of these results are doubtful; see the notes after them.", "structure": {"origin_choice": 2, "cell": {"a": 11.206}, "sites": [["Y", "16c", 0, 0, 0], ["Cd", "8b", 0.375, 0.375, 0.375], ["S", "32e", 0.2434, 0.2434, 0.2434]], "relaxed_in": "r²SCAN+rVV10", "starting_structure": "a calculated one from the Materials Project", "slab": {"atoms": 84, "thickness_A": 19.4, "surface_cell": {"a": 7.92, "b": 13.73, "gamma": 90.0}}}, "values": {"surface_energy_J_per_m2": 0.9, "ionisation_energy_eV": 4.98, "electron_affinity_eV": 3.44, "ionisation_energy_hse06_eV": 5.31, "electron_affinity_hse06_eV": 3.21, "gap_at_face_eV": 1.35, "filled_surface_states_above_valence_top_eV": 0.19, "tensile_surface_stress_averaged_over_directions_N_per_m": -0.3, "outer_atoms_move_out_from_slab_middle_A": {"Y": -0.31}}, "ground_state": {"method": "r²SCAN+rVV10", "program": "dft", "energy_above_hull_meV_per_atom": 6, "magnetic_order": "none"}, "notes_on_the_results": {"notes": ["Relaxing moves Cd atoms by up to 1.2 Å, so the values are of a face that has rearranged, and may no longer end as it was cut.", "The remaining notes are on the crystal's structure and ground state.", "Learned potentials relaxed some other structures of this formula and put them higher, and DFT didn't calculate them, so one may still be lower."]}, "run_times": {"this_property": ["The learned potential PET-OMat, first guess at the structure, which DFT may not use (14 atoms): 9 s on 4 vCPUs (AMD EPYC).", "The learned potential PET-OMat, screening and relaxations of candidate slabs, 3 runs (at most 128 atoms): from 1.9 min (1 face) to 5.0 min (8 faces) on 16 vCPUs (AMD EPYC), summing to 9.2 min.", "r²SCAN+rVV10 single point, 3 runs (84 atoms, cell with vacuum): from 5 s (6 k-points) to 8 s (28 k-points) on one H100 GPU, summing to 19 s.", "r²SCAN+rVV10 single point, 6 runs: from 15 s (14 atoms, 42 k-points) to 6.0 min (28 atoms, 336 k-points) on 4 vCPUs, summing to 12 min.", "r²SCAN+rVV10 single point, 11 runs: from 16 s (56 atoms, 2 k-points, cell with vacuum) to 2.7 min (70 atoms, 35 k-points, cell with vacuum) on 16 vCPUs (AMD EPYC), summing to 8.7 min.", "r²SCAN+rVV10 relaxation in a fixed cell, 5 runs (6 k-points, cell with vacuum): from 33 s (42 atoms, 7 steps) to 99 s (56 atoms, 7 steps) on 16 vCPUs, summing to 5.2 min.", "r²SCAN+rVV10 relaxation in a fixed cell (84 atoms, 6 k-points, cell with vacuum, 13 steps): 11 s on one H100 GPU.", "r²SCAN+rVV10 single point with band energies, 3 runs (6 k-points, bands at 14 k-points, cell with vacuum): from 99 s (70 atoms) to 3.0 min (84 atoms) on 16 vCPUs (AMD EPYC), summing to 6.3 min.", "r²SCAN+rVV10 single point with band energies (14 atoms, 3×3×3 k-mesh, bands at 1 k-point): 7 s on 4 vCPUs (AMD EPYC 7R13).", "HSE06 single point, 4 runs: from 13 s (14 atoms, 3×3×3 k-mesh) to 1.7 min (56 atoms, 2 k-points, cell with vacuum) on 16 vCPUs, summing to 4.6 min.", "Together these used 9.9 vCPU-hours and 30 s of an H100.", "These runs were for 5 cuts of its faces together."]}}